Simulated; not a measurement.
{"film": "amorphous In–Zn oxide (In:Zn = 1:3)", "defect": "an oxygen vacancy", "method": "Plane-wave PAW DFT in VASP 6.6.1, with the potentials In_d, Ga_d_GW, Zn, O and H, at 450 eV, in a periodic amorphous cell of about 72 metal atoms, made self-consistent at the one k-point (¼, ¼, ¼). Each run begins with a rough one in PBEsol, which in a charged cell gives a BRMIX warning, as it starts from neutral atoms. Every run is a single point at a structure that r²SCAN relaxed in our DFT code, in a cell that a learned potential had quenched. A defect's structure is a minimum from a search about one site. It needn't be the lowest there, nor its charge the stable one. The cell has one defect for about 100 O, and a uniform background cancels any charge. Its O are matched to the perfect film's by the least movement, which also names any vacant site, and a distance from the defect is from the nearest of that site and its H. r²SCAN and LAK are meta-GGAs, and HSE06 is a screened hybrid. A quadrupole coupling, as NMR sees it, is C_Q = eQV_zz/h, where V_zz is the largest principal value in size of the electric field gradient at the nucleus, with the atoms at rest and no spin. η is that tensor's asymmetry, from 0 to 1, and near 1 the sign of C_Q means little. Q is 2.85783 for ²H, −25.58 for ¹⁷O, 772 for ¹¹⁵In, 107 for ⁷¹Ga and 122 for ⁶⁷Zn, in mb (Pyykkö, Mol. Phys. 116, 1328, 2018), the last good to 8%. The cores are frozen, so their polarisation is left out. The atoms described are any H, any hydroxyl's O, the nearest metal to any H on metal and, where electrons are trapped, the nearby metal or pair of metals whose spheres gain most s electrons in r²SCAN. Beside an H, those must also match the metals that hold the electrons in our DFT code. If that leaves no O or no metal, the most changed one is added, which is that within 4 Å whose 1s level the defect moves most, up or down. In, Ga and Zn count as bonded to O within 2.65, 2.35 and 2.5 Å, and to H within 2.45, 2.2 and 2.25, and H to O within 1.3.", "film's_making": "The film is modelled by 7 cubic, periodic and stoichiometric cells of 153 atoms, with no surface and no hydrogen of their own. A learned potential cooled each from a melt, at 30 K/ps from 1,900 to 700 K, at no pressure. Most compositions were cooled more slowly, but those like this one then tend to crystallise. 3 more of this film's cells were dropped for beginning to crystallise. r²SCAN relaxed the cells to zero pressure, though a cube keeps a shear stress of about 1 GPa, and aged them: it put a vacancy (neutral, and +2) or a proton at each O, or a hydride beside each metal atom, relaxed, undid that and relaxed again, and kept any form that was over 0.04 eV lower with no O–O or metal–metal bond. A wider search can still find lower ones. A sputtered or ALD film isn't made so, and its structure may differ.", "known_errors": "Against PySCF's r²SCAN with all electrons in 11 small molecules, the gradients at In, Ga and Zn were on average 10 to 12% too small with the usual potentials, and 2 to 4% with semicore ones, which free the next s and p shells. With either they were about 4% too small at O, and 3% too large at H. In four cells of amorphous InGaZnO₄, semicore potentials raised In's by 10%, Ga's by 9% and Zn's by 4%. No value here is corrected for that. In five defects' cells with the usual potentials, a cutoff of 600 eV or four k-points moved an element's in r²SCAN by under 1% on average. No larger cell was tried, and no second code has repeated a film.", "lab_check": "Against seven measured couplings of Zn, Ga and O in crystalline oxides and hydroxides, r²SCAN's median miss was 20%, which misses our bar of 15%, LAK's 20% and HSE06's 18%. r²SCAN's were 20 to 26% too small at three Ga, 43% at the one Zn, and up to 17% too large at three O. With semicore potentials, which we tried afterwards, its median miss was 18%. We found none at In or H, or in a film.", "series": "Quadrupole couplings: oxygen vacancies in amorphous In–Zn oxide (In:Zn = 1:3)", "cell": {"name": "cell 3, site 77", "atoms_with_no_defect": "In18 Zn54 O81", "side_Å": 12.39, "film's_density_g/cm³": 6.03}, "charge": "0", "metals_about_the_vacant_site_in_the_perfect_film": "In2Zn2", "atoms_within_4_Å_of_the_defect_or_described_below,_by_their_numbers_in_this_cell,_xyz_in_Å": "the vacant site: 0.00 0.00 0.00; Zn 52: -0.16 -0.62 1.50; In 4: 1.32 -1.31 -0.82; Zn 36: -2.11 -0.70 -0.07; In 0: 2.00 1.40 0.96; O 141: -2.32 1.37 0.15; O 138: 1.14 0.07 -2.46; Zn 39: -0.86 2.57 -0.19; O 78: 0.87 0.67 2.55; O 75: 2.76 -0.57 0.56; O 123: -1.98 -1.06 -2.09; Zn 46: -0.72 0.08 -3.09; O 132: 0.29 -3.11 -0.92; O 106: 0.56 -2.30 2.25; O 87: 0.71 3.03 1.02; Zn 22: -0.44 -3.30 0.95; O 91: -1.67 -0.67 2.97; O 150: -2.18 -2.72 0.25; O 73: 0.26 3.09 -1.71; O 82: 2.86 2.43 -0.65; Zn 49: -0.76 0.96 3.64; In 14: 2.05 2.04 -2.61", "about_this_form": ["In r²SCAN this form's highest filled level lies over the conduction edge or within 0.3 eV of it, so in a larger cell the band may take its electrons."], "nuclei": [{"nucleus": "¹⁷O of atom 78", "is": "the most changed O within 4 Å", "neighbours_(and_how_many_O_each_metal_has)": "Zn at 1.95 Å (3 O), Zn at 1.98 Å (4 O), In at 2.09 Å (5 O), In at 2.13 Å (6 O)", "from_the_defect_Å": 2.78, "in_the_perfect_film": "Zn at 1.95 Å (4 O), Zn at 1.98 Å (4 O), In at 2.08 Å (6 O), In at 2.08 Å (6 O)", "moved_from_there_Å": 0.12, "in_the_perfect_film_in_r²SCAN": {"C_Q_MHz": 3.53, "η": 0.59}, "C_Q_MHz": {"r²SCAN": 4.23, "LAK": 3.91, "HSE06": 4.41}, "η": {"r²SCAN": 0.39, "LAK": 0.42, "HSE06": 0.38}}, {"nucleus": "⁶⁷Zn of atom 52", "is": "a metal with a share of the trapped electrons", "neighbours": "O at 1.95, 1.98 and 2.10 Å; nearest metal Zn at 2.51 Å", "from_the_defect_Å": 1.63, "in_the_perfect_film": "O at 1.92, 1.93, 1.95 and 1.99 Å; nearest metal Zn at 2.63 Å", "moved_from_there_Å": 0.29, "s_electrons_gained_in_r²SCAN": 0.06, "in_the_perfect_film_in_r²SCAN": {"C_Q_MHz": -14.8, "η": 0.79}, "C_Q_MHz": {"r²SCAN": 14.0, "LAK": 14.9, "HSE06": 14.9}, "η": {"r²SCAN": 0.45, "LAK": 0.55, "HSE06": 0.53}}, {"nucleus": "¹¹⁵In of atom 4", "is": "a metal with a share of the trapped electrons", "neighbours": "O at 2.07, 2.12, 2.15 and 2.21 Å; nearest metal Zn at 2.84 Å", "from_the_defect_Å": 2.03, "in_the_perfect_film": "O at 2.05, 2.12, 2.15, 2.17 and 2.18 Å; nearest metal Zn at 2.92 Å", "moved_from_there_Å": 0.17, "s_electrons_gained_in_r²SCAN": 0.06, "in_the_perfect_film_in_r²SCAN": {"C_Q_MHz": 119, "η": 0.7}, "C_Q_MHz": {"r²SCAN": -149, "LAK": 147, "HSE06": 153}, "η": {"r²SCAN": 0.94, "LAK": 0.94, "HSE06": 0.99}}], "other_atoms_within_4_Å": {"columns": "the atom (and its neighbours), its distance from the defect in Å, C_Q in MHz in the perfect film in r²SCAN, the same here in r²SCAN, LAK and HSE06, and η here in r²SCAN", "rows": ["Zn 36 (4 O, was 5 O) 2.22 15.1 -12.9 -13.0 -13.6 0.82", "In 0 (5 O, was 6 O) 2.62 283 316 314 333 0.16", "O 141 (InZn3) 2.70 2.04 1.94 1.76 2.04 0.79", "O 138 (In2Zn2) 2.71 3.19 3.08 2.88 3.31 0.21", "Zn 39 (4 O) 2.72 -25.1 -22.2 -22.6 -23.4 0.86", "O 75 (In3, was In4) 2.87 3.34 4.40 4.04 4.66 0.85", "O 123 (InZn3) 3.07 1.31 1.03 0.98 1.10 0.29", "Zn 46 (4 O) 3.18 16.3 15.8 16.2 16.2 0.08", "O 132 (In2Zn2) 3.25 2.94 3.16 2.98 3.26 0.66", "O 106 (InZn3) 3.27 2.25 2.22 2.12 -2.39 0.98", "O 87 (InZn3) 3.28 -2.19 -2.37 2.19 -2.51 0.91", "Zn 22 (4 O) 3.46 21.7 20.4 20.8 20.9 0.28", "O 91 (InZn3) 3.47 -1.65 -1.61 -1.54 -1.79 0.33", "O 150 (InZn3) 3.50 -2.51 -2.59 -2.51 -2.70 0.78", "O 73 (InZn3) 3.54 -2.21 -2.33 -2.17 -2.50 0.24", "O 82 (In2Zn2) 3.81 2.12 2.07 1.90 2.20 0.34", "Zn 49 (4 O) 3.84 14.0 15.0 15.4 15.4 0.42", "In 14 (6 O) 3.89 121 102 101 107 0.47"]}, "run_times": ["r²SCAN ground state, with core levels and field gradients, in VASP, 2 runs (152 to 153 atoms): 362 to 985 s each on 16 vCPUs (AMD EPYC, Intel Xeon).", "LAK ground state, with core levels and field gradients, in VASP (152 atoms): 552 s on 16 vCPUs (AMD EPYC).", "HSE06 ground state, with core levels and field gradients, in VASP (152 atoms): 1,784 s on 16 vCPUs (Intel Xeon)."]}